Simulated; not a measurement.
{"formula": "WSiO5", "space_group": "C2/c", "property": "large polarons", "method": {"name": "r²SCAN, by Fröhlich's model and Feynman's solution of it, from the band masses, the Born charges and the vibrations at Γ", "program": "dft", "known_error": "In our tests on six simple semiconductors and halides, the electrons' coupling lay within 20% of the value that follows from measurements in five (listed by Devreese, arXiv:cond-mat/0004497) and was half of it in CuCl (whose measured phonon we took from memory), and holes, edges of d or f bands and compounds of Pb, Bi or Po weren't tested."}, "notes": ["Spin–orbit coupling is left out. Where an edge is made of the levels of W, other than s levels, it can change that carrier's mass severalfold, and the other values change with the mass.", "Masses are in electron masses, at the polar phonons' energy from each band edge, and α is the Fröhlich coupling. The model leaves out short-range forces, which can trap a carrier whatever its α.", "Here k is in the reciprocal vectors of the cell that is given.", "The remaining notes are on the crystal's structure and ground state.", "The gap in r²SCAN is typically 20 to 30% too narrow, by our tests."], "caution": "Some of these results are doubtful; see the notes after them.", "values": {"electron_frohlich_coupling": null, "electron_polaron_binding_meV": null, "electron_polaron_mass_m_e": null, "hole_frohlich_coupling": null, "hole_polaron_binding_meV": null, "hole_polaron_mass_m_e": null, "mean_longitudinal_polar_phonon_meV": null}, "structure": {"cell": {"a": 7.431, "b": 7.417, "c": 7.341, "beta": 119.5}, "sites": [["W", "4a", 0, 0, 0], ["Si", "4e", 0, 0.3775, 0.25], ["O", "4e", 0, 0.9345, 0.25], ["O", "8f", -0.001, 0.2457, 0.072], ["O", "8f", 0.2054, 0.5005, 0.3517]], "relaxed_in": "r²SCAN", "starting_structure": "a calculated one from the Alexandria database"}, "ground_state": {"method": "r²SCAN", "program": "dft", "energy_above_hull_meV_per_atom": 62, "magnetic_order": "none"}, "notes_on_the_results": {"notes": ["A vibration at Γ is imaginary, at 205i cm⁻¹, so the crystal would distort. That vibration's kinetic energy is 51% O and 40% W.", "ε∞ is 4.39. What follows is for the undistorted crystal, and leaves out any vibration that stays imaginary with the long wave's own field. By the others, 1/ε∞ − 1/ε₀, as a mean over directions, is 0.366, which is over 1/ε∞, as it can be only in an unstable crystal. The longitudinal polar modes that screen most lie between 2 and 136 meV. One mean stands for them only roughly. Of all this, only ε∞ counts as a value.", "Electrons, at the zone-boundary point k = (0.5, 0.5, 0): the conductivity mass is 1.1, and α uses ⟨√m⟩² = 1.3. Summed over the polar modes, α is 12.87, and with a mean phonon of 22 meV the length √(ħ/2mω) is 11.8 Å. The polaron is bound by 440 meV, and its mass is 2500. With the band's anisotropy, the coupling is taken to add to the polaron's mass as α = 19.19 would in a round band. By direction and band, the masses run from about 0.57 to 4.7 or more, so one mass stands for them only roughly. The polaron's binding and mass are unsure, since so strongly coupled a carrier may well trap itself and hop, which a large polaron's model doesn't describe. None of these numbers for the electrons counts as a value, since the crystal would distort.", "Holes, at the zone-boundary point k = (0.5, 0.5, 0): the conductivity mass is 3.2, and α uses ⟨√m⟩² = 3.5. Summed over the polar modes, α is 25.15, and with a mean phonon of 19 meV the length √(ħ/2mω) is 7.6 Å. The polaron is bound by 1340 meV, and its mass is 33000. By direction and band, the masses run from about 2.2 to 9.4 or more, so one mass stands for them only roughly. The polaron's binding and mass are unsure, since so strongly coupled a carrier may well trap itself and hop, which a large polaron's model doesn't describe. Another valley at Γ, 0.10 eV further from the gap, is left out. None of these numbers for the holes counts as a value, since the crystal would distort."]}, "run_times": {"this_property": ["r²SCAN DFPT Γ-point phonons, permittivity and Born charges with their ground state (14 atoms, 100 k-points, further k-points of its own for the field's response): 5 s on one H100 GPU.", "r²SCAN single point with band energies (14 atoms, 54 k-points, bands at 189 k-points): 7 s on 16 vCPUs (Intel Xeon).", "r²SCAN single point with band energies, 3 runs (14 atoms, 54 k-points, bands at 5 k-points): 4 to 5 s each on 4 vCPUs, summing to 14 s.", "Together these used 2.8 vCPU-minutes and 5 s of an H100."]}}